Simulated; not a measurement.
{"property": "formation energy and charge levels of a defect in a 2D semiconductor or insulator", "host": "monolayer PtSe₂ (1T)", "formula": "PtSe2", "defect": "Mo on a site of Pt beside a vacancy on a site of Se", "symbol": "Mo_Pt–v_Se", "series": ["Atoms on a site of Pt, beside a vacancy on a site of Se, in monolayer PtSe₂, with what is put in changing", "Monolayers with Mo on the site of a cation beside a vacancy on the site of an anion, with the host changing"], "method": "Plane-wave PAW DFT in our DFT code, on a free-standing monolayer that repeats only in its plane, with no symmetry and no vibrations. r²SCAN+rVV10 made 92 rough relaxations in a cell of 36 sites at one k-point, from different sites, remade bonds, random moves and net spins, and from the lowest neutral shapes among 120 relaxations in a learned potential. The search had no starts from the learned potential PET-MAD. In 3,051 other cases its starts gave a neutral form over 0.1 eV (4% of a typical gap) below the other first starts' in 1.0%, and such a form of another defect in 2.4%. That test covered only neutral states. r²SCAN+rVV10 relaxed the lowest few at each charge in the main cell of 75 sites at Γ, and HSE06, which has no dispersion here, relaxed the lowest few of those, and each charge's shape at the next. r²SCAN+rVV10 also tried HSE06's lowest. rev-vdW-DF2 relaxed only r²SCAN+rVV10's lowest, or failing that HSE06's. Each of these three functionals has its own lattice, which is held. Forces were brought under 0.025 eV/Å. The charges from −2 to +2 were tried. The screened hybrid is a single point on HSE06's structure. It is r²SCAN with a share of exact exchange that follows the sheet's calculated screening, from 6% at short range to 100% at long range. Spin–orbit coupling is only in the values that name it, which are single points with any moment along the normal. Each listed charge's lowest state in the main cell was tested by our DFT code's search for lower electronic states. A charged cell is corrected to a lone defect by our own form of the dielectric-slab correction (after Komsa and others, Phys. Rev. X 4, 031044), with r²SCAN+rVV10's static polarisabilities and the far atoms' potentials.", "lab_check_and_known_error": "This kind missed its lab check for levels, sites and ionisation energies, and passed it for the type of doping. The levels were measured by tunnelling in Mo and W dichalcogenides on substrates, while these sheets are free, and are themselves uncertain by 0.1 to 0.35 eV. With spin–orbit shifts added, HSE06's one-electron levels missed 21 measured depths by 0.30 eV on average (14% of the gap, against a mark of 10%), mostly by being shallower, and ordered 87% of clearly different pairs rightly. Its charge transition levels missed 12 by 0.29 eV (15%), the screened hybrid's by 0.27 (14%), and both ordered only 55% rightly. HSE06 had the measured type of doping in 24 of 26 cases, and the site, shape or spin in 10 of 14, some of them measured on thicker crystals, and two hosts' ionisation energies missed by 3% on average. Before doubtful measurements were set aside those were 25 of 29, 10 of 15 and, for three hosts, 6%. No formation energy was checked against a measurement. In r²SCAN+rVV10, and mostly in Mo and W dichalcogenides, a cell about twice as large moved formation energies and levels by 0.02 eV on average (under 1% of the mean energy or gap), though a shallow carrier's can move by 0.2. In that functional VASP repeated 49 formation energies to 0.02 eV on average (0.7% of their mean size), and 99 levels to under 0.01 eV (0.3% of the gap). In 59 cases from across this kind, a search with three times the starts found an HSE06 state that was over 0.1 eV lower (4% of a typical gap) at 10 of 195 charges, by up to 0.85 eV, though at none in a Mo or W dichalcogenide.", "definitions": "A defect counts as named while its guests stay near their sites and no other atom leaves its own by most of a bond. Other defects of the same atoms, such as swaps, weren't searched in full. Charge transition levels are thermodynamic, between the lowest shapes and spins found at each charge, and include the weakly screened energy of charging a sheet in vacuum. Of the band gaps, only the screened hybrid's and G₀W₀'s have that energy too, so a level just beyond another method's edge (a negative depth) can be inside a free sheet's gap. The screened hybrid's depths can be a few tenths of an eV too large, as its gap is mostly wider than G₀W₀'s and lacks spin–orbit coupling. A substrate or a dielectric would narrow the gap, and make donors and acceptors shallower. A carrier spreads over the cell if its mean weight on the outer half of the atoms is over 60% of that on all. A charge that is only such a carrier isn't counted, and a method that doesn't hold a charge has no value for its levels. A defect that is positive at mid-gap acts as a donor, and one that is negative as an acceptor, while a neutral one may still be a deep trap. There two charges are given where a level lies within 0.1 eV, and a neutral defect's spread carrier counts as given up. The screening length is 2π times the in-plane polarisability. One-electron levels are Kohn–Sham eigenvalues above that method's valence band, aligned by the far atoms with no charge correction. They're among the ten bands on either side of the last filled one, less those that spread over the cell. Without spin or spin–orbit coupling each holds two electrons. HSE06's solid reservoirs have r²SCAN+rVV10's cells, which are scaled to its own minimum unless they hold layers, chains or molecules. In a limit that is rich in one of the host's elements, the monolayer sets the other's, and no further compound is considered. A method in which the monolayer is unstable against its elements has no such limits. Heights count from the bent sheet, and nearest atoms are in Å from the defect's middle, with z along the normal. Moments are Hirshfeld's. A small v is a vacancy.", "notes": ["HSE06 suits metals poorly, so its formation energies that rest on metallic Pt are less sure, though the levels don't rest on that. In HSE06, r²SCAN+rVV10 and rev-vdW-DF2 that metal has a cohesion of about 4.9, 6.1 and 5.9 eV an atom.", "Mo_Pt–v_Se(+2) has another spin within 0.05 eV in HSE06, so its spin is undecided.", "Mo_Pt–v_Se(+2) fits the model of its charge poorly, so its correction is less sure.", "Mo_Pt–v_Se(+1) has opposed moments in HSE06, which favours them, so it may be a broken-symmetry stand-in for the true spin state. Its largest moment is 1.0 μB there, and 0.9 in r²SCAN+rVV10.", "Mo_Pt–v_Se(0) has opposed moments in HSE06, which favours them, so it may be a broken-symmetry stand-in for the true spin state. Its largest moment is 1.7 μB there, and 1.6 in r²SCAN+rVV10.", "Mo_Pt–v_Se(0) ended with another shape in rev-vdW-DF2 than it started with.", "In the screened hybrid the charge +2 is stable over less than 0.15 eV, which is within the method's error."], "host_values": {"lattice_constants_Å": {"HSE06": [3.692], "r²SCAN+rVV10": [3.684], "rev-vdW-DF2": [3.719]}, "bonds_in_HSE06_Å": {"Pt–Se": [2.5]}, "band_gap_eV": {"HSE06": 1.98, "screened hybrid": 2.47, "r²SCAN+rVV10": 1.57, "rev-vdW-DF2": 1.3, "r²SCAN+rVV10 with spin–orbit coupling": 1.4, "G₀W₀ from r²SCAN, on HSE06's structure": 2.35}, "valence_band_from_the_vacuum_eV": {"HSE06": -6.13, "screened hybrid": -6.44, "r²SCAN+rVV10": -5.95, "rev-vdW-DF2": -5.86, "r²SCAN+rVV10 with spin–orbit coupling": -5.75}, "static_screening_length_in_r²SCAN+rVV10_Å": 45.9, "formation_energy_eV_per_formula_unit": {"HSE06": -1.55, "r²SCAN+rVV10": -1.06, "rev-vdW-DF2": -0.88}}, "formation_energy_when_neutral_eV": {"caution": "Some of these results are doubtful; see the notes after them.", "from bcc Mo, fcc Pt and solid Se (P3_121)": {"HSE06": 2.69, "r²SCAN+rVV10": 2.56, "rev-vdW-DF2": 2.55}, "on the two limits": "They are lower bounds, since a guest's own compounds with the host's elements may form first, which can raise them by several eV.", "Pt-rich, with Mo from bcc Mo": {"HSE06": 1.91, "r²SCAN+rVV10": 2.03, "rev-vdW-DF2": 2.11}, "Se-rich, with Mo from bcc Mo": {"HSE06": 1.14, "r²SCAN+rVV10": 1.49, "rev-vdW-DF2": 1.67}, "notes_on_the_results": {"caution": ["The defect overlaps its images, so this value depends on the cell's size. In r²SCAN+rVV10 it moves by +0.18 eV from Γ to the zone's boundary."]}}, "energy_to_part_it_into_its_two_neutral_defects_eV": {"HSE06": 0.21, "r²SCAN+rVV10": 0.13, "rev-vdW-DF2": 0.22}, "charge_with_the_Fermi_level_at_mid_gap": {"HSE06": "0", "screened hybrid": "0", "r²SCAN+rVV10": "0", "rev-vdW-DF2": "+1 or 0"}, "charges_stable_within_the_gap": {"HSE06": [1, 0, -1], "screened hybrid": [2, 1, 0, -1]}, "charge_transition_levels": [{"transition": "(+2/+1)", "from_the_vacuum_eV": {"HSE06": -6.29, "screened hybrid": -6.3, "r²SCAN+rVV10": -6.3, "rev-vdW-DF2": -6.33, "r²SCAN+rVV10 with spin–orbit coupling": -6.29}, "above_the_valence_band_eV": {"HSE06": -0.16, "screened hybrid": 0.14, "r²SCAN+rVV10": -0.35, "rev-vdW-DF2": -0.47, "r²SCAN+rVV10 with spin–orbit coupling": -0.54}, "below_the_conduction_band_eV": {"HSE06": 2.14, "screened hybrid": 2.33, "r²SCAN+rVV10": 1.92, "rev-vdW-DF2": 1.78, "r²SCAN+rVV10 with spin–orbit coupling": 1.94}}, {"transition": "(+1/0)", "from_the_vacuum_eV": {"HSE06": -5.49, "screened hybrid": -5.46, "r²SCAN+rVV10": -5.37, "rev-vdW-DF2": -5.3, "r²SCAN+rVV10 with spin–orbit coupling": -5.38}, "above_the_valence_band_eV": {"HSE06": 0.64, "screened hybrid": 0.98, "r²SCAN+rVV10": 0.58, "rev-vdW-DF2": 0.56, "r²SCAN+rVV10 with spin–orbit coupling": 0.37}, "below_the_conduction_band_eV": {"HSE06": 1.34, "screened hybrid": 1.5, "r²SCAN+rVV10": 1.0, "rev-vdW-DF2": 0.74, "r²SCAN+rVV10 with spin–orbit coupling": 1.03}}, {"transition": "(0/-1)", "from_the_vacuum_eV": {"HSE06": -4.89, "screened hybrid": -4.86, "r²SCAN+rVV10": -4.8, "rev-vdW-DF2": -4.53, "r²SCAN+rVV10 with spin–orbit coupling": -4.8}, "above_the_valence_band_eV": {"HSE06": 1.24, "screened hybrid": 1.58, "r²SCAN+rVV10": 1.15, "rev-vdW-DF2": 1.33, "r²SCAN+rVV10 with spin–orbit coupling": 0.95}, "below_the_conduction_band_eV": {"HSE06": 0.74, "screened hybrid": 0.89, "r²SCAN+rVV10": 0.42, "rev-vdW-DF2": -0.03, "r²SCAN+rVV10 with spin–orbit coupling": 0.45}}, {"transition": "(-1/-2)", "from_the_vacuum_eV": {"HSE06": -3.76, "screened hybrid": -3.78, "r²SCAN+rVV10": -3.74, "rev-vdW-DF2": -3.81, "r²SCAN+rVV10 with spin–orbit coupling": -3.71}, "above_the_valence_band_eV": {"HSE06": 2.37, "screened hybrid": 2.66, "r²SCAN+rVV10": 2.21, "rev-vdW-DF2": 2.05, "r²SCAN+rVV10 with spin–orbit coupling": 2.04}, "below_the_conduction_band_eV": {"HSE06": -0.39, "screened hybrid": -0.19, "r²SCAN+rVV10": -0.64, "rev-vdW-DF2": -0.74, "r²SCAN+rVV10 with spin–orbit coupling": -0.65}}], "agreement_of_the_methods": "HSE06, r²SCAN+rVV10 and rev-vdW-DF2 agree on the sign of the formation energy from the elements, and span 0.14 eV, or 5% of the largest. HSE06, screened hybrid, r²SCAN+rVV10 and rev-vdW-DF2 agree on its charge at mid-gap, though a level lies close to there. From the vacuum, the 4 functionals' (+2/+1) levels span 0.04 eV, or 2% of HSE06's gap. From the vacuum, the 4 functionals' (+1/0) levels span 0.19 eV, or 10% of HSE06's gap. From the vacuum, the 4 functionals' (0/-1) levels span 0.36 eV, or 18% of HSE06's gap. From the vacuum, the 4 functionals' (-1/-2) levels span 0.07 eV, or 4% of HSE06's gap.", "states": [{"charge": 2, "method": "HSE06", "net_spin_μB": 2, "structure": "One Mo lies 0.34 Å along the normal and 0.62 Å sideways from a site of Pt, with 5 Se at 2.35, 2.50 (×2) and 2.52 (×2) Å and 2 Pt at 3.16 Å. A site of Se is empty, and around it Pt–Pt is 3.57 Å, against 3.69 Å in the perfect sheet. The two sites are 2.50 Å apart.", "largest_moments_μB": ["Mo 0.97", "Se 0.19", "Se 0.18", "Pt 0.17", "Pt 0.16"], "Bader_charges_e": ["Mo +1.26"], "one_electron_levels_in_the_gap_eV": {"HSE06": ["0.41: up, filled, 65% on Se, 33% on Pt", "1.24: up, empty, 57% on Se, 42% on Pt", "1.29: up, empty, 53% on Se, 27% on Mo, 20% on Pt", "1.63: up, empty, 52% on Se, 25% on Mo, 23% on Pt", "1.83: up, empty, 53% on Se, 24% on Pt, 23% on Mo", "1.09: down, empty, 61% on Se, 35% on Pt", "1.51: down, empty, 52% on Se, 28% on Pt, 20% on Mo", "1.68 (×2): down, empty, 48% on Se, 29% on Pt, 22% on Mo", "1.85: down, empty, 57% on Se, 37% on Pt, 6% on Mo"], "r²SCAN+rVV10 with spin–orbit coupling": ["0.15: filled", "0.46: empty", "0.69: empty", "0.79: empty", "0.90: empty", "1.00: empty", "1.05 (×2): empty", "1.19: empty", "1.23: empty", "1.36 (×2): empty"]}, "charge_correction_eV": 2.89, "nearest_atoms": ["Mo 0.00 -1.37 -0.41", "Se 0.00 -3.26 -1.81", "Se 1.72 0.26 -1.26", "Se -1.72 0.26 -1.27", "Se 1.77 -1.85 1.29", "Se -1.77 -1.85 1.29", "Pt 1.79 2.45 -0.04", "Pt -1.79 2.45 -0.04", "Pt -1.81 -3.95 -0.12", "Pt 1.81 -3.95 -0.12", "Se 0.00 3.52 -1.33", "Se 3.60 1.37 1.30", "Se -3.60 1.37 1.30", "Se -1.82 4.52 1.28", "Se 1.83 4.52 1.28", "Pt 3.64 -0.76 0.00", "Pt -3.64 -0.76 0.00"], "next_states_found": [{"higher_by_eV": {"HSE06": 0.01}, "net_spin_μB": 0, "structure": "One Mo lies 0.35 Å along the normal and 0.62 Å sideways from a site of Pt, with 5 Se at 2.35, 2.50 (×2) and 2.52 (×2) Å and 2 Pt at 3.16 Å. A site of Se is empty, and around it Pt–Pt is 3.57 Å, against 3.69 Å in the perfect sheet. The two sites are 2.50 Å apart. Its moments are opposed (a broken-symmetry state), so this isn't a true gap between multiplets."}]}, {"charge": 1, "method": "HSE06", "net_spin_μB": 1, "structure": "One Mo lies 0.35 Å along the normal and 0.60 Å sideways from a site of Pt, with 5 Se at 2.35 and 2.50 (×4) Å and 2 Pt at 3.17 Å. A site of Se is empty, and around it Pt–Pt is 3.59 Å, against 3.69 Å in the perfect sheet. The two sites are 2.50 Å apart.", "largest_moments_μB": ["Mo 0.96", "Se -0.34", "Se 0.34", "Pt -0.31", "Pt 0.31"], "Bader_charges_e": ["Mo +1.26"], "one_electron_levels_in_the_gap_eV": {"HSE06": ["0.46: up, filled, 65% on Se, 33% on Pt", "1.32: up, empty, 54% on Se, 26% on Mo, 20% on Pt", "1.60: up, empty, 54% on Se, 25% on Pt, 21% on Mo", "1.72: up, empty, 51% on Se, 32% on Pt, 17% on Mo", "1.92: up, empty, 55% on Se, 32% on Pt, 13% on Mo", "0.46: down, filled, 65% on Se, 33% on Pt", "1.48: down, empty, 55% on Se, 26% on Pt, 19% on Mo", "1.64: down, empty, 41% on Se, 34% on Mo, 25% on Pt", "1.71: down, empty, 56% on Se, 33% on Pt, 12% on Mo", "1.83: down, empty, 55% on Se, 38% on Pt, 8% on Mo"], "r²SCAN+rVV10 with spin–orbit coupling": ["0.41 (×2): filled", "0.78: empty", "0.94: empty", "0.99: empty", "1.04: empty", "1.09: empty", "1.14: empty", "1.19: empty", "1.28: empty", "1.37 (×2): empty"]}, "charge_correction_eV": 0.74, "nearest_atoms": ["Mo 0.00 -1.37 -0.41", "Se 0.00 -3.27 -1.79", "Se 1.72 0.25 -1.25", "Se -1.72 0.26 -1.25", "Se 1.78 -1.84 1.29", "Se -1.78 -1.85 1.29", "Pt 1.79 2.44 -0.03", "Pt -1.79 2.44 -0.03", "Pt -1.81 -3.95 -0.11", "Pt 1.81 -3.95 -0.11", "Se 0.00 3.50 -1.30", "Se 3.63 1.37 1.29", "Se -3.62 1.37 1.29", "Pt -3.64 -0.77 0.00", "Pt 3.65 -0.77 0.00", "Se 1.84 4.52 1.27", "Se -1.83 4.52 1.27"], "next_states_found": [{"higher_by_eV": {"HSE06": 0.12}, "net_spin_μB": 3, "structure": "One Mo lies 0.33 Å along the normal and 0.62 Å sideways from a site of Pt, with 5 Se at 2.35 and 2.50 (×4) Å and 2 Pt at 3.16 Å. A site of Se is empty, and around it Pt–Pt is 3.65 Å, against 3.69 Å in the perfect sheet. The two sites are 2.50 Å apart."}, {"higher_by_eV": {"HSE06": 0.14}, "net_spin_μB": 1, "structure": "One Mo lies 0.27 Å along the normal and 0.42 Å sideways from a site of Pt, with 5 Se at 2.40, 2.50, 2.52, 2.58 and 2.61 Å and 2 Pt at 3.23 and 3.48 Å. A site of Se is empty, and around it Pt–Pt is 3.62 Å, against 3.69 Å in the perfect sheet. The two sites are 2.50 Å apart."}]}, {"charge": 0, "method": "HSE06", "net_spin_μB": 2, "structure": "One Mo lies 0.27 Å along the normal and 0.39 Å sideways from a site of Pt, with 5 Se at 2.41, 2.51 (×2), 2.56 and 2.62 Å and 1 Pt at 3.24 Å. A site of Se is empty, and around it Pt–Pt is 3.62 Å, against 3.69 Å in the perfect sheet. The two sites are 2.50 Å apart.", "largest_moments_μB": ["Mo 1.69", "Se -0.33", "Pt 0.32", "Se 0.32", "Pt -0.31", "Se 0.06", "Se 0.06"], "Bader_charges_e": ["Mo +1.25"], "one_electron_levels_in_the_gap_eV": {"HSE06": ["0.02: up, filled, 63% on Se, 20% on Mo, 16% on Pt", "0.36: up, filled, 56% on Se, 28% on Mo, 16% on Pt", "0.53: up, filled, 66% on Se, 32% on Pt", "1.56: up, empty, 52% on Se, 25% on Mo, 23% on Pt", "1.78: up, empty, 51% on Se, 36% on Pt, 14% on Mo", "0.48: down, filled, 65% on Se, 33% on Pt", "1.79: down, empty, 57% on Se, 38% on Pt, 5% on Mo", "1.85: down, empty, 57% on Se, 36% on Pt, 8% on Mo"], "r²SCAN+rVV10 with spin–orbit coupling": ["0.10: filled", "0.43 (×2): filled", "0.47: filled", "0.98: empty", "1.13: empty", "1.19: empty", "1.25: empty", "1.34: empty"]}, "nearest_atoms": ["Mo -0.06 -1.25 -0.32", "Se 1.80 0.17 -1.24", "Se 0.12 -3.27 -1.62", "Pt 1.86 2.33 -0.03", "Se 1.87 -2.02 1.28", "Se -1.80 -1.89 1.36", "Pt -1.76 2.31 -0.09", "Se -1.84 0.21 -1.43", "Pt -1.74 -4.01 -0.05", "Se 0.07 3.38 -1.32", "Pt 1.92 -4.13 -0.09", "Pt -3.63 -0.86 -0.02", "Se 3.68 1.25 1.29", "Se -1.77 4.39 1.25", "Pt 3.70 -0.89 -0.01", "Se -3.58 1.27 1.25", "Se 1.89 4.42 1.27"], "next_states_found": [{"higher_by_eV": {"HSE06": 0.05}, "net_spin_μB": 4, "structure": "One Mo lies 0.08 Å along the normal from a site of Pt, with 5 Se at 2.51, 2.58 (×2) and 2.61 (×2) Å. A site of Se is empty, and around it Pt–Pt is 3.67 Å, against 3.69 Å in the perfect sheet. The two sites are 2.50 Å apart."}, {"higher_by_eV": {"HSE06": 0.06}, "net_spin_μB": 2, "structure": "One Mo lies 0.21 Å along the normal and 0.52 Å sideways from a site of Pt, with 5 Se at 2.38, 2.54 (×2) and 2.57 (×2) Å and 2 Pt at 3.23 Å. A site of Se is empty, and around it Pt–Pt is 3.62 Å, against 3.69 Å in the perfect sheet. The two sites are 2.50 Å apart. Its moments are opposed (a broken-symmetry state), so this isn't a true gap between multiplets."}]}, {"charge": -1, "method": "HSE06", "net_spin_μB": 3, "structure": "One Mo lies 0.07 Å along the normal from a site of Pt, with 5 Se at 2.52, 2.57 (×2) and 2.62 (×2) Å. A site of Se is empty, and around it Pt–Pt is 3.64 Å, against 3.69 Å in the perfect sheet. The two sites are 2.50 Å apart.", "largest_moments_μB": ["Mo 2.51", "Pt 0.28", "Se -0.27", "Se 0.27", "Pt -0.24"], "Bader_charges_e": ["Mo +1.19"], "one_electron_levels_in_the_gap_eV": {"HSE06": ["0.01: up, filled, 78% on Se, 15% on Pt, 7% on Mo", "0.17: up, filled, 54% on Se, 32% on Mo, 14% on Pt", "0.26 (×2): up, filled, 54% on Se, 32% on Mo, 15% on Pt", "0.56: up, filled, 61% on Se, 32% on Pt, 7% on Mo", "1.80: up, empty, 55% on Se, 41% on Pt", "0.07: down, filled, 83% on Se, 15% on Pt", "0.55: down, filled, 65% on Se, 32% on Pt", "1.73: down, empty, 55% on Se, 41% on Pt"], "r²SCAN+rVV10 with spin–orbit coupling": ["0.02: filled", "0.06: filled", "0.16: filled", "0.23: filled", "0.36: filled", "0.45: filled", "0.48: filled", "1.11: empty", "1.25: empty"]}, "charge_correction_eV": 0.76, "nearest_atoms": ["Mo 0.00 -1.05 -0.11", "Se 0.01 -3.25 -1.35", "Pt 1.82 2.10 -0.12", "Pt -1.82 2.12 -0.10", "Se 1.91 -2.12 1.34", "Se -1.90 -2.13 1.35", "Se -1.92 0.03 -1.43", "Se 1.92 0.01 -1.45", "Se 0.00 3.16 -1.36", "Se 1.82 4.19 1.23", "Se 3.63 1.06 1.23", "Se -1.81 4.20 1.24", "Se -3.63 1.06 1.25", "Pt -1.84 -4.26 0.00", "Pt 1.85 -4.26 0.01", "Pt -3.69 -1.07 -0.03", "Pt 3.70 -1.07 -0.04"], "next_states_found": [{"higher_by_eV": {"HSE06": 0.16}, "net_spin_μB": 1, "structure": "One Mo lies 0.05 Å along the normal from a site of Pt, with 5 Se at 2.51, 2.57 (×2) and 2.62 (×2) Å. A site of Se is empty, and around it Pt–Pt is 3.72 Å, against 3.69 Å in the perfect sheet. The two sites are 2.50 Å apart. Its moments are opposed (a broken-symmetry state), so this isn't a true gap between multiplets."}]}, {"charge": -2, "method": "HSE06", "net_spin_μB": 2, "structure": "One Mo lies 0.16 Å sideways from a site of Pt, with 5 Se at 2.55 (×2), 2.57 and 2.65 (×2) Å. A site of Se is empty, and around it Pt–Pt is 3.65 Å, against 3.69 Å in the perfect sheet. The two sites are 2.50 Å apart.", "largest_moments_μB": ["Mo 2.55", "Se -0.22", "Se -0.22", "Pt -0.19", "Pt -0.19"], "Bader_charges_e": ["Mo +1.17"], "one_electron_levels_in_the_gap_eV": {"HSE06": ["0.12: up, filled, 81% on Se, 17% on Pt", "0.18: up, filled, 52% on Se, 33% on Mo, 15% on Pt", "0.28: up, filled, 53% on Se, 33% on Mo, 15% on Pt", "0.32: up, filled, 45% on Se, 37% on Mo, 17% on Pt", "0.99: up, filled, 58% on Se, 33% on Pt, 9% on Mo", "0.11: down, filled, 81% on Se, 17% on Pt", "0.50: down, filled, 67% on Se, 30% on Pt", "0.98: down, filled, 61% on Se, 37% on Pt"], "r²SCAN+rVV10 with spin–orbit coupling": ["0.10 (×2): filled", "0.24: filled", "0.29: filled", "0.42: filled", "0.45: filled", "0.69: filled", "0.91: filled"]}, "charge_correction_eV": 3.02, "nearest_atoms": ["Mo 0.00 -0.99 -0.08", "Se 0.00 -3.25 -1.29", "Pt -1.82 2.00 -0.14", "Pt 1.82 2.00 -0.14", "Se 1.90 -2.15 1.35", "Se -1.90 -2.15 1.35", "Se 1.93 -0.07 -1.46", "Se -1.93 -0.07 -1.47", "Se 0.00 3.06 -1.37", "Se -1.82 4.10 1.19", "Se 1.83 4.10 1.19", "Se 3.65 1.00 1.20", "Se -3.65 1.00 1.20", "Pt 1.84 -4.30 0.04", "Pt -1.84 -4.30 0.04", "Pt 3.71 -1.14 -0.05", "Pt -3.71 -1.14 -0.05"], "next_states_found": [{"higher_by_eV": {"HSE06": 0.94}, "net_spin_μB": 0, "structure": "One Mo lies 0.08 Å along the normal and 0.63 Å sideways from a site of Pt, with 5 Se at 2.44 (×2), 2.69 (×2) and 2.76 Å and 2 Pt at 3.01 Å. A site of Se is empty, and around it Pt–Pt is 3.62 Å, against 3.69 Å in the perfect sheet. The two sites are 2.50 Å apart. The sheet bends by 0.1 Å across the cell."}]}], "lowest_neutral_shapes_of_the_search": [{"method": "r²SCAN+rVV10, roughly, in the small cell", "above_the_lowest_eV": 0.0, "net_spin_μB": 2, "structure": "One Mo lies 0.11 Å along the normal and 0.35 Å sideways from a site of Pt, with 5 Se at 2.46, 2.51 (×2), 2.59 and 2.72 Å and 1 Pt at 3.22 Å. A site of Se is empty, and around it Pt–Pt is 3.55 Å, against 3.68 Å in the perfect sheet. The two sites are 2.51 Å apart."}, {"method": "r²SCAN+rVV10, roughly, in the small cell", "above_the_lowest_eV": 0.02, "net_spin_μB": 2, "structure": "One Mo lies 0.24 Å along the normal and 0.57 Å sideways from a site of Pt, with 5 Se at 2.37, 2.54 (×2) and 2.57 (×2) Å and 2 Pt at 3.16 and 3.18 Å. A site of Se is empty, and around it Pt–Pt is 3.56 Å, against 3.68 Å in the perfect sheet. The two sites are 2.51 Å apart."}, {"method": "r²SCAN+rVV10, roughly, in the small cell", "above_the_lowest_eV": 0.14, "net_spin_μB": 2, "structure": "One Mo lies on a site of Pt, with 5 Se at 2.51, 2.59 (×3) and 2.60 Å. A site of Se is empty, and around it Pt–Pt is 3.61 Å, against 3.68 Å in the perfect sheet. The two sites are 2.50 Å apart."}], "run_times": ["r²SCAN+rVV10 single point in our DFT code (36 atoms): 16 s on 4 vCPUs (AMD EPYC).", "r²SCAN+rVV10 rough relaxations of the search, up to eight in turn, in our DFT code, 22 runs (35 atoms): 50 to 1,656 s each on 4 vCPUs (AMD EPYC 9755).", "relaxations with a learned potential, and not DFT (35 atoms): 6 s on one shared H100.", "r²SCAN+rVV10 single point in our DFT code, 7 runs (74 to 75 atoms): 33 to 251 s each on 16 vCPUs (AMD EPYC, AMD EPYC 9755).", "r²SCAN+rVV10 relaxation in our DFT code, 17 runs (74 atoms): 124 to 450 s each on 16 vCPUs (AMD EPYC 9755).", "HSE06 single point in our DFT code (75 atoms): 15 s on one H200.", "HSE06 relaxation in our DFT code, 19 runs (74 atoms): 14 to 33 s each on one H100.", "HSE06 search for a lower electronic state in our DFT code, 6 runs (74 atoms): 27 to 50 s each on one H100.", "r²SCAN+rVV10 search for a lower electronic state in our DFT code, 7 runs (74 atoms): 372 to 1,817 s each on 16 vCPUs (AMD EPYC 9755).", "screened hybrid single point in our DFT code (75 atoms): 23 s on one H200.", "screened hybrid single point with a search for a lower electronic state in our DFT code, 5 runs (74 atoms): 88 to 125 s each on one H100.", "rev-vdW-DF2 single point in our DFT code (75 atoms): 21 s on 16 vCPUs (AMD EPYC).", "rev-vdW-DF2 relaxation with a search for a lower electronic state in our DFT code, 5 runs (74 atoms): 192 to 293 s each on 16 vCPUs (AMD EPYC 9755, Intel Xeon 6975P-C).", "r²SCAN+rVV10 spin–orbit single point in our DFT code (75 atoms): 12 s on one H100.", "r²SCAN+rVV10 spin–orbit single point with a search for a lower electronic state in our DFT code, 5 runs (74 atoms): 29 to 55 s each on one H100."]}